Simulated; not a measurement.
{"series": "The resistivity of foreign atoms between the sites of Ir", "what_changes": "the foreign element", "about": "These values are gathered from the members' own records, and the series may have further members that aren't given here. A pair of members is compared in the methods that have both. The methods disagree on it if two put it in opposite orders, each by more than any stated margin, and it's otherwise too close to tell if one is within that margin. Signs are counted likewise. A percentage is null where the mean size is within the margin. Agreement between methods doesn't show that they're right.", "quantities": [{"quantity": "the added resistivity in the dilute limit, in µΩ·cm per at.%, as a mean over directions", "methods_and_checks": ["The cold residual resistivity of a lone relaxed defect, by plane-wave PAW DFT, with no spin–orbit coupling. This method passed its lab check on elemental metals. The main method differed from the measured residual resistivities of 67 solutes and vacancies, in 12 elemental metals, by 30% on average, where our limit for passing is 35%. The 6 vacancies were off by a factor of 1.6 on average (5 too high), and the 12 solutes in cobalt by a factor of 1.6 on average (11 too low). The worst was a magnetic solute, too low by a factor of 4.9 in r²SCAN, but within a quarter in three other functionals. The main method differed from 6 less certain values, among them Ru's only two, by a factor of 2.3 on average. We found no measurement for Rh, Ir or a compound."], "members": [{"member": "H", "note": "Spin–orbit coupling, which these values lack, raises the small cell's by 22%.", "r²SCAN": 0.213, "PBEsol": 0.211, "RPBE": 0.215, "LAK": 0.23}, {"member": "B", "note": "Spin–orbit coupling, which these values lack, raises the small cell's by 18%.", "r²SCAN": 1.81, "PBEsol": 1.8, "RPBE": 1.83, "LAK": 1.91}, {"member": "C", "note": "Spin–orbit coupling, which these values lack, raises the small cell's by 20%.", "r²SCAN": 2.08, "PBEsol": 2.07, "RPBE": 2.11, "LAK": 2.19}, {"member": "N", "r²SCAN": 3.87, "PBEsol": 3.82, "RPBE": 3.87, "LAK": 4.0}, {"member": "O", "r²SCAN": 4.25, "PBEsol": 4.24, "RPBE": 4.31, "LAK": 4.36}, {"member": "F", "note": "Its r²SCAN energy of formation is about 0.3 eV lower than in the small cell, and so may not have converged.", "r²SCAN": 5.27, "PBEsol": 5.26, "RPBE": 5.32, "LAK": 5.4}, {"member": "P", "note": "Spin–orbit coupling, which these values lack, raises the small cell's by 20%.", "r²SCAN": 4.68, "PBEsol": 4.62, "RPBE": 4.7, "LAK": 4.94}, {"member": "S", "note": "Spin–orbit coupling, which these values lack, raises the small cell's by 21%.", "r²SCAN": 4.99, "PBEsol": 4.91, "RPBE": 5.01, "LAK": 5.27}, {"member": "Cl", "note": "Its r²SCAN energy of formation is about 0.6 eV lower than in the small cell, and so may not have converged.", "r²SCAN": 5.5, "PBEsol": 5.47, "RPBE": 5.55, "LAK": 5.69}], "agreement": {"margin": 0.1, "all methods": {"on_each_member's_sign": {"agree": 9, "disagree": 0}, "on_each_pair's_order": {"agree": 36, "disagree": 0}}, "PBEsol against r²SCAN": {"on_each_member's_sign": {"agree": 9, "disagree": 0}, "on_each_pair's_order": {"agree": 36, "disagree": 0}, "mean_difference": -0.0291, "mean_absolute_difference_as_percent_of_the_mean_size": 0.8, "mean_absolute_difference_in_changes_between_members_as_percent_of_their_mean_size": 1.5}, "RPBE against r²SCAN": {"on_each_member's_sign": {"agree": 9, "disagree": 0}, "on_each_pair's_order": {"agree": 36, "disagree": 0}, "mean_difference": 0.028, "mean_absolute_difference_as_percent_of_the_mean_size": 0.8, "mean_absolute_difference_in_changes_between_members_as_percent_of_their_mean_size": 1.2}, "LAK against r²SCAN": {"on_each_member's_sign": {"agree": 9, "disagree": 0}, "on_each_pair's_order": {"agree": 36, "disagree": 0}, "mean_difference": 0.147, "mean_absolute_difference_as_percent_of_the_mean_size": 4.1, "mean_absolute_difference_in_changes_between_members_as_percent_of_their_mean_size": 4.5}}}]}